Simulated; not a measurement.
{"formula": "ZrNi2Ir", "space_group": "Pmmn", "property": "electric field gradients and quadrupole couplings", "method": {"name": "r²SCAN", "program": "our DFT code", "known_error": "These runs use our DFT code's usual PAW data, as the ground state did."}, "notes": ["The gradients are for atoms at rest. Vzz is the tensor's principal value of largest size. A coupling is the size of eQVzz/h, for the isotope's tabulated quadrupole moment Q (Stone, IAEA, INDC(NDS)-0833, 2021).", "Spin–orbit coupling is left out, which can move the gradients at and beside Ir. In our tests it moved some heavy elements' by next to nothing, and Bi's in Bi₂Se₃ by over half.", "The gradients are those of the magnetic state, whose order, uneven filling of the orbitals or slight distortion can give a site a gradient or an asymmetry that the structure's symmetry forbids. Where it makes a site's atoms differ, the largest is given. An NQR line leaves out the hyperfine field of that order, which would split it."], "caution": "Some of these results are doubtful; see the notes after them.", "structure": {"origin_choice": 2, "cell": {"a": 4.288, "b": 5.43, "c": 4.808}, "sites": [["Zr", "2a", 0.25, 0.25, 0.1509], ["Ni", "4e", 0.25, 0.0111, 0.6492], ["Ir", "2b", 0.25, 0.75, 0.2084]], "relaxed_in": "r²SCAN", "starting_structure": "a calculated one from the Alexandria database"}, "values": {"sites": {"Zr": {"Vzz_1e21_V_per_m2": 0.53, "asymmetry": 0.76, "isotope": "91Zr", "quadrupole_coupling_size_MHz": 2.24, "highest_NQR_line_MHz": 0.616}, "Ni": {"Vzz_1e21_V_per_m2": -1.19, "asymmetry": 0.18, "isotope": "61Ni", "quadrupole_coupling_size_MHz": 4.68, "highest_NQR_line_MHz": 2.35}, "Ir": {"Vzz_1e21_V_per_m2": -16.0, "asymmetry": 0.61, "Vzz_axis": "along a", "isotope": "191Ir", "quadrupole_coupling_size_MHz": 316, "highest_NQR_line_MHz": 168}}}, "ground_state": {"method": "r²SCAN", "program": "our DFT code", "energy_above_hull_meV_per_atom": 39, "magnetic_order": "ferromagnetic"}, "notes_on_the_results": {"notes": ["By Löwdin's projections in our DFT code, Ir's d orbitals hold 8.09 electrons, and dxy + dx²−y² − (dxz + dyz)/2 − dz² is +0.06, with z along the axis of Vzz. These counts move charge from anions to cations, so they compare only between sites with like neighbours, and to about 0.03 electron. A positive imbalance makes Vzz more positive, but uneven p orbitals, which aren't counted, often outweigh it.", "The gradient at Ir is less sure than the known error says.", "The gradient at Ni is less sure than the known error says. In our repeats of gradients over 0.3 × 10²¹ V/m² that passed our other checks, our DFT code's and VASP's sizes differed by over a quarter at 17 of 48 sites of Ni, against 4% of the sites of most other elements.", "At Zr and Ni, a coarser mesh of k-points may change the gradient by up to a quarter, or by 0.04 × 10²¹ V/m² where it is small.", "The remaining notes are on the crystal's structure and ground state.", "DFT often gives a metal weak moments that the real one lacks, so this one's may not be real."]}, "run_times": {"this_property": ["Our DFT code, r²SCAN single point with electric field gradients (8 atoms, 3,432 k-points, spin-polarised): 85 s on 16 vCPUs (Intel Xeon).", "Our DFT code, r²SCAN single point with electric field gradients on a coarser k-mesh as a check (8 atoms, 1,716 k-points, spin-polarised): 67 s on 16 vCPUs (Intel Xeon).", "Our DFT code, r²SCAN single point (8 atoms, 784 k-points, spin-polarised): 49 s on 16 vCPUs (Intel Xeon).", "Together these used 54 vCPU-minutes."]}}